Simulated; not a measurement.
{"formula": "MgIr3Si7", "space_group": "R-3c", "property": "vacancy", "of": {"defect": "Mg vacancy", "charge": 0}, "method": {"name": "r²SCAN supercell, relaxed in a fixed cell", "program": "dft", "known_error": "In 25 pure metals the vacancy's energy was 0.3 eV from the measured one on average and up to 1.1 eV off; no alloy or metallic compound was checked, and of magnetic compounds only two oxides, whose O vacancies were 0.3 and 0.9 eV too high."}, "notes": ["It is in a supercell of 88 atoms that repeats every 10.9 Å.", "In the compound the chemical potential of Mg is at most its element's, and wherever it is lower, the vacancy costs less by as much.", "The values leave out spin–orbit coupling."], "structure": {"cell": {"a": 7.533, "c": 19.867}, "sites": [["Mg", "6b", 0, 0, 0], ["Ir", "18e", 0.3242, 0, 0.25], ["Si", "6a", 0, 0, 0.25], ["Si", "36f", 0.0121, 0.2009, 0.1373]], "relaxed_in": "r²SCAN", "starting_structure": "a measured one from the Crystallography Open Database"}, "values": {"formation_energy_with_its_atom_put_in_its_element_eV": 2.48, "the_same_with_no_atom_moved_eV": 2.61, "element_as": "hcp Mg (space group P6_3/mmc)", "change_of_net_moment_muB": 0.0}, "ground_state": {"method": "r²SCAN", "program": "dft", "energy_above_hull_meV_per_atom": 1, "magnetic_order": "none"}, "notes_on_the_results": {"notes": ["Relaxing moves the nearest atoms: 6 Ir by 0.04 Å outwards; 12 Si by 0.04 Å inwards.", "A learned potential (PET-OMat) gave DFT its first guess, and found no other low minimum by pushing the atoms around this vacancy."]}, "run_times": {"this_property": ["The learned potential PET-OMat, relaxations of a supercell with a vacancy (87 atoms, 1 defect position): 38 s on 16 vCPUs (AMD EPYC).", "r²SCAN relaxation in a fixed cell, 2 runs (3×3×3 k-mesh, 4 steps): 33 s (87 atoms) and 39 s (88 atoms) on 16 vCPUs (AMD EPYC).", "r²SCAN single point, 5 runs: from 14 s (22 atoms, 448 k-points) to 57 s (87 atoms, 112 k-points) on 16 vCPUs (AMD EPYC), summing to 3.0 min.", "r²SCAN single point (22 atoms, 108 k-points): 9 s on 4 vCPUs (AMD EPYC).", "Together these used 78 vCPU-minutes.", "Its runs, timed or not, include those on the perfect crystal, but not any shared ones behind its element's energy."]}}